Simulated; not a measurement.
{"formula": "Mg3RuRh2Sn3", "space_group": "P-62m", "property": "Mössbauer parameters", "of": {"nucleus": "119Sn"}, "method": {"name": "r²SCAN", "program": "dft", "known_error": "In our tests its isomer shifts missed 27 measured ones by 0.12 mm/s on average, and its splittings were typically a quarter off, and too large for tin(II)."}, "notes": ["The parameters are for atoms at rest. Velocities are for the γ ray of 23.87 keV. The splitting has the sign of eQVzz, for the excited level's tabulated quadrupole moment Q of −132 mb (Stone, IAEA, INDC(NDS)-0833, 2021).", "The isomer shift is against CaSnO₃ or SnO₂, from the density at the nucleus by a straight line that is fitted to the measured shifts of 27 sites. How well it ranks similar crystals hasn't been tested.", "Spin–orbit coupling is left out, which can move the gradients at and beside Sn. In our tests it moved some heavy elements' by next to nothing, and Bi's in Bi₂Se₃ by over half.", "Where the asymmetry is near 1, the signs and Vzz's axis say little."], "structure": {"cell": {"a": 7.539, "c": 3.271}, "sites": [["Mg", "3f", 0.3845, 0, 0], ["Ru", "1a", 0, 0, 0], ["Rh", "2d", "1/3", "2/3", 0.5], ["Sn", "3g", 0.7142, 0, 0.5]], "relaxed_in": "r²SCAN", "starting_structure": "a calculated one from the Alexandria database"}, "values": {"sites": {"Sn": {"isomer_shift_mm_per_s": 1.73, "quadrupole_splitting_mm_per_s": -1.27, "Vzz_1e21_V_per_m2": 13.7, "asymmetry": 0.89, "Vzz_axis": "along c"}}}, "ground_state": {"method": "r²SCAN", "program": "dft", "energy_above_hull_meV_per_atom": 52, "magnetic_order": "none"}, "notes_on_the_results": {"notes": ["By Löwdin's projections, Sn's valence shell holds 1.48 s and 3.10 p electrons, of which the p orbital along the axis of Vzz holds 0.90 electrons, and the two across it 1.10 each on average. These counts move charge from anions to cations, so they compare only between sites with like neighbours, and to about 0.03 electron. In our tests such counts followed large changes of a gradient, but not always those of about 10%. In a few test crystals an s electron was worth about +3.6 mm/s of shift, and a p electron −0.4."]}, "run_times": {"this_property": ["r²SCAN single point with electric field gradients (9 atoms, 3,025 k-points): 16 s on 16 vCPUs (AMD EPYC).", "r²SCAN single point with electric field gradients (9 atoms, 1,539 k-points): 37 s on 4 vCPUs (AMD EPYC).", "r²SCAN single point (9 atoms, 735 k-points): 31 s on 4 vCPUs (AMD EPYC).", "Together these used 8.8 vCPU-minutes."]}}